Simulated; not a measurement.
{"formula": "V4Ru5Ir", "space_group": "C2/m", "property": "plasma frequency and Fermi velocity", "method": {"name": "r²SCAN", "program": "The DFT code and BoltzTraP2 26.3.1", "known_error": "In our tests on 28 metals, its plasma frequencies missed the measured ones by 13% in the median and were mostly too high, most of all in the magnets Fe and FeSn, at 1.7 and 2.6 times the measured."}, "notes": ["BoltzTraP2 interpolated the bands from 1214 irreducible k-points. The sums over the Fermi surface are at 300 K, without spin–orbit coupling. The plasma frequency is Drude's, unscreened. All electrons are taken to have one mean free path λ, which isn't calculated. Correlations that make electrons heavier are left out."], "values": {"plasma_frequency_eV": 3.26, "rms_fermi_velocity_1e5_m_per_s": 2.91, "resistivity_times_mean_free_path_1e-16_ohm_m2": 15.4, "lowest_plasma_frequency_eV": 2.32, "highest_plasma_frequency_eV": 3.73, "resistivity_times_mean_free_path_along_best_axis_1e-16_ohm_m2": 12.2, "resistivity_times_mean_free_path_along_worst_axis_1e-16_ohm_m2": 26.4}, "structure": {"cell": {"a": 13.705, "b": 3.993, "c": 5.266, "beta": 110.26}, "sites": [["V", "4i", 0.1981, 0, 0.6375], ["V", "4i", 0.4128, 0, 0.1507], ["Ru", "2a", 0, 0, 0], ["Ru", "4i", 0.2079, 0, 0.1286], ["Ru", "4i", 0.3861, 0, 0.6449], ["Ir", "2c", 0, 0, 0.5]], "relaxed_in": "r²SCAN", "starting_structure": "a calculated one from the Alexandria database"}, "ground_state": {"method": "r²SCAN", "program": "dft", "energy_above_hull_meV_per_atom": 33, "magnetic_order": "none"}, "notes_on_the_results": {"notes": ["The plasma frequency is 3.73 eV at 3° from c, 3.55 along b and 2.32 at 3° from the normal to the bc plane, with a root mean square of 3.26. On their own k-mesh, these sums have 0.65 states per eV and atom at the Fermi level.", "The resistivity times λ is 12.2 × 10⁻¹⁶ Ω m² at 4° from c, 13.2 along b and 26.4 at 4° from the normal to the bc plane, with a harmonic mean of 15.4."]}, "run_times": {"this_property": ["r²SCAN single point with band energies, 6 runs (10 atoms, 320 k-points): from 9 s (bands at 164 k-points) to 21 s (bands at 320 k-points) on 16 vCPUs (AMD EPYC), summing to 94 s.", "BoltzTraP2, band interpolation and Boltzmann transport, 3 runs (10 atoms, 9 bands): from 7 s (164 irreducible k-points) to 14 s (1,214 irreducible k-points) on 4 vCPUs (AMD EPYC), summing to 28 s.", "Together these used 27 vCPU-minutes."]}}